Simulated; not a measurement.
{"formula": "Cs2EuF6", "space_group": "P-3m1", "property": "Bader charges", "method": {"name": "r²SCAN, with Bader's analysis of the density", "program": "our DFT code", "known_error": "In our tests on over 100 crystals, our DFT code's and VASP's mean charges of an element differed by 0.01 e in the median, and by about 0.3 e at most, in perchlorates, where our DFT code's match a calculation with all the electrons."}, "notes": ["A Bader charge is not an oxidation state: in a salt it's usually smaller, and in an alloy it also counts how the atoms share the space.", "Our own script averages the atoms' charges, and gives any maximum of the density on a bond between two like atoms of a non-metal or metalloid to those atoms.", "The remaining notes are on the crystal's structure and ground state.", "r²SCAN puts Eu's filled 4f levels too high, which narrows the gap of a compound of divalent Eu or closes it, and its volume can be 5% too small. It also binds trivalent Eu too weakly, by about 0.6 eV for each Eu atom beyond its usual error, in our test against measurement.", "Beside the open 4f shell of trivalent Ce, Eu or Yb, the gap in r²SCAN usually opens at the 4f levels, and was 4 to 8 times too narrow in our tests on five oxides.", "r²SCAN can choose the wrong magnetic order, or give one to a crystal that really has none."], "caution": "The crystal's structure or ground state is in some doubt; see the notes after the results.", "structure": {"cell": {"a": 6.56, "c": 4.902}, "sites": [["Cs", "2d", "1/3", "2/3", 0.2938], ["Eu", "1a", 0, 0, 0], ["F", "6i", 0.1602, 0.8398, 0.7727]], "relaxed_in": "r²SCAN", "starting_structure": "a calculated one from the Alexandria database"}, "values": {"mean_charges_e": {"Cs": 0.94, "Eu": 2.42, "F": -0.72}, "mean_basin_volumes_Å3": {"Cs": 34.0, "Eu": 13.8, "F": 16.8}}, "ground_state": {"method": "r²SCAN", "program": "our DFT code", "energy_above_hull_meV_per_atom": 0, "magnetic_order": "ferromagnetic", "kind_of_order_is_decided_in_this_method": false}, "notes_on_the_results": {"notes": ["The remaining notes are on the crystal's structure and ground state.", "Learned potentials relaxed some other structures of this formula and put them higher, and DFT didn't calculate them, so one may still be lower.", "Its Eu has a moment of about 6 μB, which marks it as trivalent, or nearly so. The real trivalent ion has no moment in its ground state, since its orbital moment, which is left out here, cancels its spin. r²SCAN also puts its one empty majority-spin 4f level at or just above the Fermi level, which closes any real gap or makes it far too narrow.", "The magnetic order is undecided, since the lowest states are too close to rank with confidence.", "A distortion to a lower symmetry strains the crystal by up to 1.1% and shifts atoms by up to 0.06 Å, which is averaged out in the structure that is given."]}, "run_times": {"this_property": ["Our DFT code, r²SCAN single point with Bader charges (18 atoms, 144 k-points, spin-polarised): 94 s on 16 vCPUs (Intel Xeon)."]}}